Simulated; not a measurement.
{"formula": "YFe2C2", "space_group": "Fddd", "property": "electric field gradients and quadrupole couplings", "method": {"name": "r²SCAN", "program": "dft", "known_error": "In our tests on 74 crystals, 83 quadrupole couplings of various elements lay typically 10% from the measured ones, and within 25% four times in five, though small ones can be far off."}, "notes": ["The gradients are for atoms at rest. Vzz is the tensor's principal value of largest size.", "The remaining notes are on the crystal's structure and ground state.", "r²SCAN puts the magnetic metals Cr, Fe and Co too low in energy beside many of their compounds, so one that has been made can seem unstable, most of all where that element is among its competing phases."], "caution": "Some of these results are doubtful; see the notes after them.", "values": {"sites": {"Y": {"Vzz_1e21_V_per_m2": -6.46, "asymmetry": 0.17}, "Fe": {"Vzz_1e21_V_per_m2": 2.93, "asymmetry": 0.09}, "C": {"Vzz_1e21_V_per_m2": -1.63, "asymmetry": 0.92, "Vzz_axis": "at 19° to its shortest bond (to Fe)"}}}, "structure": {"origin_choice": 2, "cell": {"a": 5.907, "b": 8.37, "c": 8.938}, "sites": [["Y", "8a", 0.125, 0.125, 0.125], ["Fe", "16g", 0.125, 0.125, 0.4911], ["C", "16f", 0.125, 0.4381, 0.125]], "relaxed_in": "r²SCAN", "starting_structure": "a calculated one from the Alexandria database"}, "ground_state": {"method": "r²SCAN", "program": "dft", "energy_above_hull_meV_per_atom": 121, "magnetic_order": "none"}, "notes_on_the_results": {"notes": ["By Löwdin's projections, C's p orbital along the axis of Vzz holds 1.17 electrons, and the two across it 1.12 each on average. These counts move charge from anions to cations, so they compare only between sites with like neighbours, and to about 0.03 electron. In our tests an imbalance of under 0.2 electron followed the gradient poorly.", "At Y and Fe, a coarser mesh of k-points may change the gradient by up to a quarter, or by 0.04 × 10²¹ V/m² where it is small.", "Where the asymmetry is near 1, Vzz's sign and axis say little."]}, "run_times": {"this_property": ["r²SCAN single point with electric field gradients, 2 runs (10 atoms): 16 s (13×13×13 k-mesh) and 24 s (16×16×16 k-mesh) on 16 vCPUs (AMD EPYC).", "r²SCAN single point (10 atoms, 768 k-points): 27 s on 4 vCPUs (AMD EPYC).", "Together these used 12 vCPU-minutes."]}}